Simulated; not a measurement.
{"formula": "K5BrO6", "space_group": "C2/m", "property": "spin–orbit splittings at the band edges", "method": {"name": "r²SCAN with spin–orbit coupling", "program": "dft", "known_error": "In our tests on 11 semiconductors with no atom heavier than tellurium, r²SCAN's split-off energies were typically 5% under the measured ones (in Carrier and Wei, arXiv:cond-mat/0403409), while its gaps are usually too narrow, and its spin splittings have had only one test against measurement (Sakano et al., arXiv:1205.3005)."}, "notes": ["The bands, and so the gap, were made self-consistent with spin–orbit coupling, with no atom moved.", "The crystal has an inversion, which with time reversal keeps every level twofold, so no band's spins are split.", "Coordinates of k are in the reciprocal axes of the conventional cell.", "The remaining notes are on the crystal's structure and ground state.", "The gap in r²SCAN is typically 20 to 30% too narrow, by our tests."], "values": {"r²SCAN_gap_without_the_coupling_eV": 1.28, "r²SCAN_gap_with_the_coupling_eV": 1.28, "valence_top_at": "zone-boundary point k = (0.5, 0.5, −0.5)", "conduction_bottom_at": "Γ", "valence_spin_splitting_meV": 0, "valence_spin_splitting_coefficient_α_eV_Å": 0, "conduction_spin_splitting_meV": 0, "conduction_spin_splitting_coefficient_α_eV_Å": 0}, "structure": {"cell": {"a": 6.404, "b": 10.861, "c": 6.157, "beta": 111.3}, "sites": [["K", "2a", 0, 0, 0], ["K", "4g", 0, 0.3326, 0], ["K", "4h", 0, 0.1657, 0.5], ["Br", "2d", 0, 0.5, 0.5], ["O", "4i", 0.3292, 0, 0.6795], ["O", "8j", 0.1799, 0.3805, 0.6864]], "relaxed_in": "r²SCAN", "starting_structure": "a guess, made by putting other elements into a structure that a learned potential had relaxed, and scaling its cell"}, "ground_state": {"method": "r²SCAN", "program": "dft", "energy_above_hull_meV_per_atom": 266, "magnetic_order": "none"}, "notes_on_the_results": {"notes": ["Without the coupling, the valence edge at the zone-boundary point k = (0.5, 0.5, −0.5) has three levels within 260 meV. With it, the second pair of levels there lies 202 meV lower than the first, and the third 260 meV lower. The closest fit to one threefold level has a split-off energy of 16 meV. That doesn't count as a value, since unrelated levels can fit so small an energy by chance.", "Without the coupling, the conduction edge isn't a threefold level that lies clear of the other bands, so it gets no split-off energy."]}, "run_times": {"this_property": ["r²SCAN+SOC single point with band energies (12 atoms, 60 k-points, with a search for the band edges over many further k-points): 18 s on 16 vCPUs (Intel Xeon)."]}}